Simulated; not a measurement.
{"formula": "Ag3Hg2In3Te8", "space_group": "P-4", "property": "surface energy and band edges", "of": {"face": "(1 0 1)", "terminations": ["2 Te, with HgIn at 0.73 Å, 2 Te at 1.44 Å and 2 In at 2.18 Å beneath it as cut", "2 Ag, with 2 Te at 0.72 Å and AgHg at 1.45 Å beneath it as cut"]}, "method": {"name": "r²SCAN+rVV10 on a slab", "program": "dft"}, "notes": ["Those differ slightly, which adds to the error of any difference between the runs, and can by itself fail a check.", "The slab's two sides differ, so its energy and stress are their means, and any pair of numbers is in the order of the terminations.", "The slab is bare and stoichiometric. A learned potential (PET-OMat) chose its cut.", "The values leave out spin–orbit coupling.", "The remaining notes are on the crystal's structure and ground state.", "The ground state's band edges weren't searched for again with spin–orbit coupling, so its gap with that may be too wide. The ground state's two gaps alone don't show whether spin–orbit coupling has inverted the bands.", "r²SCAN+rVV10 puts Cu's and Ag's filled d levels too high, so such a compound's gap is typically 0.6 to 1.1 eV too narrow, and can close.", "With spin–orbit coupling a gap in r²SCAN+rVV10 is usually too narrow, unless the bands are inverted, so it needn't be nearer the real one than the gap without."], "caution": "Some of these results are doubtful; see the notes after them.", "structure": {"cell": {"a": 6.488, "c": 12.83}, "sites": [["Ag", "1a", 0, 0, 0], ["Ag", "2g", 0, 0.5, 0.2454], ["Hg", "1b", 0, 0, 0.5], ["Hg", "1d", 0.5, 0.5, 0.5], ["In", "1c", 0.5, 0.5, 0], ["In", "2g", 0, 0.5, 0.7504], ["Te", "4h", 0.2463, 0.2478, 0.1237], ["Te", "4h", 0.2452, 0.747, 0.3711]], "relaxed_in": "r²SCAN+rVV10", "starting_structure": "a calculated one from the Materials Project", "slab": {"atoms": 48, "thickness_A": 17.4, "surface_cell": {"a": 6.49, "b": 14.38, "gamma": 90.0}}}, "values": {"mean_surface_energy_J_per_m2": null, "ionisation_energy_eV": null, "electron_affinity_eV": null}, "ground_state": {"method": "r²SCAN+rVV10", "program": "dft", "energy_above_hull_meV_per_atom": 3, "magnetic_order": "none"}, "notes_on_the_results": {"notes": ["As cut, the slab seems to have an electric field inside, from a polar cut or from charge that passes between its sides, and it wasn't relaxed. Another termination of this face needn't have one. Such a field tilts a slab's levels, and makes its energy depend on its thickness. So its figures are unreliable, and none is given as a value.", "The cut breaks 5.4 Ag–Te (2.77 Å), 2.1 Hg–Te (2.82 to 2.83 Å) and 1.1 In–Te (2.81 Å) bonds per nm², for the two new faces together."], "on_the_method": {"known_error": "None applies, since it gives no value."}}, "run_times": {"this_property": ["The learned potential PET-OMat, first guess at the structure, which DFT may not use (16 atoms): 8 s on 4 vCPUs (Intel Xeon).", "The learned potential PET-OMat, screening and relaxations of candidate slabs, 4 runs (at most 128 atoms): from 52 s (1 face) to 6.6 min (13 faces) on 16 vCPUs (AMD EPYC), summing to 10 min.", "r²SCAN+rVV10 single point, 19 runs: from 34 s (16 atoms, 486 k-points) to 11 min (80 atoms, 27 k-points, cell with vacuum) on 16 vCPUs, summing to 75 min.", "r²SCAN+rVV10 single point (16 atoms, 9 k-points, cell with vacuum): 22 s on 4 vCPUs (AMD EPYC).", "r²SCAN+rVV10 single point, 4 runs (16 atoms): from 33 s (75 k-points) to 96 s (60 k-points) on 4 vCPUs, summing to 4.0 min.", "r²SCAN+rVV10 single point (16 atoms, 25 k-points, cell with vacuum): 4 s on one H100 GPU.", "r²SCAN+rVV10 single point, 2 runs (48 atoms, cell with vacuum): 64 s (12 k-points) and 6.3 min (10 k-points) on 16 vCPUs.", "r²SCAN+rVV10 relaxation in a fixed cell (16 atoms, 16 k-points, cell with vacuum, 4 steps): 3.2 min on 4 vCPUs (AMD EPYC 7R13).", "r²SCAN+rVV10 relaxation in a fixed cell, 2 runs (48 atoms, cell with vacuum): 2.4 min (8 k-points, 6 steps) and 4.6 min (6 k-points, 7 steps) on 16 vCPUs (AMD EPYC).", "r²SCAN+rVV10 relaxation in a fixed cell, 4 runs (cell with vacuum): from 72 s (32 atoms, 16 k-points, 6 steps) to 6.9 min (80 atoms, 8 k-points, 6 steps) on 16 vCPUs (Intel Xeon), summing to 20 min.", "r²SCAN+rVV10 single point with band energies, 4 runs: from 9 s (16 atoms, 75 k-points, bands at 1 k-point) to 12 min (80 atoms, 27 k-points, bands at 11 k-points, cell with vacuum) on 16 vCPUs (Intel Xeon), summing to 24 min.", "r²SCAN+rVV10 single point with band energies (16 atoms, 54 k-points, bands at 1 k-point): 43 s on 4 vCPUs (Intel Xeon).", "HSE06 single point (16 atoms, 54 k-points): 58 s on 32 vCPUs (AMD EPYC).", "HSE06 single point (16 atoms, 54 k-points): 2.8 min on 32 vCPUs (Intel Xeon).", "HSE06 single point with band energies (16 atoms, 54 k-points, bands at 5 k-points): 68 s on 32 vCPUs (AMD EPYC).", "HSE06 single point, 3 runs (cell with vacuum): from 44 s (16 atoms, 9 k-points) to 54 min (48 atoms, 8 k-points) on 16 vCPUs (Intel Xeon), summing to 60 min.", "Together these used 57 vCPU-hours and 4 s of an H100.", "These runs were for 6 cuts of its faces together."]}}